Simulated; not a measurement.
{"formula": "Nb2AlB6", "space_group": "P6/mmm", "property": "electric field gradients and quadrupole couplings", "method": {"name": "r²SCAN", "program": "dft", "known_error": "In our tests on 74 crystals, 83 quadrupole couplings of various elements lay typically 10% from the measured ones, and within 25% four times in five, though small ones can be far off."}, "notes": ["The gradients are for atoms at rest. Vzz is the tensor's principal value of largest size. A coupling is the size of eQVzz/h, for the isotope's tabulated quadrupole moment Q (Stone, IAEA, INDC(NDS)-0833, 2021). A site's number counts its element's sites in the structure's order."], "caution": "Some of these results are doubtful; see the notes after them.", "values": {"sites": {"Nb": {"Vzz_1e21_V_per_m2": 4.03, "asymmetry": 0.0, "isotope": "93Nb", "quadrupole_coupling_size_MHz": 31.2, "highest_NQR_line_MHz": 5.2}, "Al": {"Vzz_1e21_V_per_m2": 0.8, "asymmetry": 0.0, "Vzz_axis": "along c", "isotope": "27Al", "quadrupole_coupling_size_MHz": 2.84, "highest_NQR_line_MHz": 0.852}, "B1": {"Vzz_1e21_V_per_m2": 0.21, "asymmetry": 0.0, "isotope": "11B", "quadrupole_coupling_size_MHz": 0.202, "highest_NQR_line_MHz": 0.101}, "B2": {"Vzz_1e21_V_per_m2": 0.64, "asymmetry": 0.0, "isotope": "11B", "quadrupole_coupling_size_MHz": 0.628, "highest_NQR_line_MHz": 0.314}}}, "structure": {"cell": {"a": 3.028, "c": 10.222}, "sites": [["Nb", "2e", 0, 0, 0.3351], ["Al", "1a", 0, 0, 0], ["B", "2d", "1/3", "2/3", 0.5], ["B", "4h", "1/3", "2/3", 0.1582]], "relaxed_in": "r²SCAN", "starting_structure": "a calculated one from the Materials Project"}, "ground_state": {"method": "r²SCAN", "program": "dft", "energy_above_hull_meV_per_atom": 43, "magnetic_order": "none"}, "notes_on_the_results": {"notes": ["By Löwdin's projections, Al's p orbital along the axis of Vzz holds 0.41 electrons, and the two across it 0.49 each on average. These counts move charge from anions to cations, so they compare only between sites with like neighbours, and to about 0.03 electron. In our tests an imbalance of under 0.2 electron followed the gradient poorly.", "At Nb, B1 and B2, a coarser mesh of k-points may change the gradient by up to a quarter, or by 0.04 × 10²¹ V/m² where it is small."]}, "run_times": {"this_property": ["r²SCAN single point with electric field gradients (9 atoms, 5,832 k-points): 6 s on 16 vCPUs (AMD EPYC).", "r²SCAN single point with electric field gradients (9 atoms, 3,087 k-points): 11 s on 4 vCPUs (AMD EPYC).", "r²SCAN single point (9 atoms, 1,280 k-points): 8 s on 4 vCPUs (AMD EPYC).", "Together these used 2.9 vCPU-minutes."]}}